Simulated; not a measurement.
{"formula": "Bi2Se2S", "space_group": "Immm", "property": "orbital make-up of the electronic states", "method": {"name": "r²SCAN+rVV10, with Löwdin's projections of the states", "program": "our DFT code", "known_error": "In our tests on 61 crystals, our DFT code and VASP agreed within 0.05 eV on a centre and 1 point on a share nine times in ten, but another choice of orbitals often changes a share by 10 to 60% of itself, and typically moves a centre by 0.1 eV, or by 0.3 for an early metal's d and 0.7 for a metal's p."}, "notes": ["Our DFT code projects the states on free atoms' orbitals, made orthogonal by Löwdin's method, and our own script averages over energy, so counts and shares are approximate.", "A shell's centre is the mean energy of the middle 80% of its filled states, over all its element's atoms, and its marks are the means around their 10% and 90% points. Its count includes its share of the bonds, so a formally empty shell has one too.", "Energies are from the valence-band top, and states are counted down to −17 eV. A shell may have gaps between its marks, so its centre is a mean and needn't be a level. Weight in a distant band can pull a mark far out, and the centre too.", "The shares of the highest filled and the lowest empty state are means over any states that are degenerate with them. Those within 0.3 eV can differ, since a flatter band nearby can outweigh that state.", "The rest of the states lies in shells that aren't named, such as most elements' outer s, or in no orbital, as between the atoms.", "These states are calculated without spin–orbit coupling, which would split Bi 6p and Se 4p, and could mix or swap the make-up of the band edges.", "The remaining notes are on the crystal's structure and ground state.", "Without spin–orbit coupling, the gap in r²SCAN+rVV10 of a compound of Pb, Bi or Po can be far wider than the real one, as it is in PbTe and Bi₂Te₃.", "With spin–orbit coupling a gap in r²SCAN+rVV10 is usually too narrow, so it needn't be nearer the real one than the gap without."], "values": {"filled_shells": {"Bi 6s": {"electrons_per_atom": 2.0, "centre_eV": -10.32, "lower_mark_eV": -13.7, "upper_mark_eV": -3.6}, "Bi 6p": {"electrons_per_atom": 2.2, "centre_eV": null, "lower_mark_eV": null, "upper_mark_eV": -1.8}, "Se 4p": {"electrons_per_atom": 4.5, "centre_eV": -2.22, "lower_mark_eV": -5.1, "upper_mark_eV": -0.6}, "S 3p": {"electrons_per_atom": 4.7, "centre_eV": -2.08, "lower_mark_eV": -5.1, "upper_mark_eV": -0.6}}, "shares_within_0.3_eV_of_the_valence_band_top_percent": {"Se 4p": 52, "S 3p": 26, "Bi 6s": 15, "Bi 6p": 4, "the rest": 2}, "shares_within_0.3_eV_of_the_conduction_band_bottom_percent": {"Bi 6p": 78, "Se 4p": 5, "S 3p": 3, "Bi 6s": 1, "the rest": 14}, "shares_of_the_highest_filled_state_percent": {"Se 4p": 55, "S 3p": 23, "Bi 6s": 20, "Bi 6p": 1, "the rest": 2}, "shares_of_the_lowest_empty_state_percent": {"Bi 6p": 84, "the rest": 16}}, "structure": {"cell": {"a": 4.053, "b": 5.861, "c": 12.232}, "sites": [["Bi", "4i", 0, 0, 0.1607], ["Se", "4j", 0.5, 0, 0.3312], ["S", "2b", 0, 0.5, 0.5]], "relaxed_in": "r²SCAN+rVV10", "starting_structure": "a calculated one from the Open Quantum Materials Database"}, "ground_state": {"method": "r²SCAN+rVV10", "program": "our DFT code", "energy_above_hull_meV_per_atom": 77, "magnetic_order": "none"}, "notes_on_the_results": {"notes": ["Part of Bi 6p lies far down, among the s bands, which pull its lower mark down to −11.8 eV, and can pull its centre too, which comes out at −4.22 eV, so neither is given as a value.", "The remaining notes are on the crystal's structure and ground state.", "The crystal's relaxation began in space group Pnnm with 10 atoms in the primitive cell, and ended within 0.03 Å of the higher symmetry of space group Immm.", "The crystal lies 77 meV per atom above another structure of this formula, one built by analogy with a form of Bi₂Te₂S, in space group R-3m."]}, "run_times": {"this_property": ["Our DFT code, r²SCAN+rVV10 single point with density of states (5 atoms, 8×8×8 k-mesh, 15×15×15 k-mesh for the density of states): 20 s on 16 vCPUs (AMD EPYC)."]}}